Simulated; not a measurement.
{"formula": "AgPdTe3", "space_group": "P-1", "property": "relaxed structure and formation energy", "method": {"name": "r²SCAN+rVV10", "program": "dft"}, "notes": ["A learned potential took the relaxation's first steps, and DFT finished it. No distortion of lower symmetry was looked for, except any that an order of spins or orbitals brings, so the crystal may be unstable against one.", "The values with spin–orbit coupling rest on a further run, with no atom moved. All the others leave it out.", "The hull is built from a list of measured and predicted phases of these elements, in the same method. Most of those were relaxed by a learned potential and then loosely by DFT, which in a few left the potential's cell as it was.", "In our tests the cohesive energies of 22 transition metals missed by 0.4 eV per atom on average, and a compound carries its elements' errors in proportion.", "The states at the Fermi level are averaged over about 0.1 eV.", "A label such as Te1 counts that element's sites, in the structure's order.", "The formation energy is relative to fcc Ag, fcc Pd (ferromagnetic in r²SCAN+rVV10, unlike the real metal; the moments lower that metal by about 10 meV per Pd atom) and trigonal Te.", "Our list of phases has no other structure of this formula, so none was compared."], "values": {"formation_energy_eV_per_atom": -0.177, "energy_above_hull_meV_per_atom": 57, "cohesive_energy_eV_per_atom": 3.2, "band_gap_eV": 0.0, "states_at_fermi_level_per_eV_per_atom": 0.37, "unenhanced_sommerfeld_coefficient_mJ_per_K2_per_mol_of_atoms": 0.88, "density_g_per_cm3": 7.64, "volume_Å3_per_atom": 25.94, "magnetic_order": "none", "formation_energy_with_spin_orbit_eV_per_atom": -0.174, "band_gap_with_spin_orbit_eV": 0.0, "states_at_fermi_level_with_spin_orbit_per_eV_per_atom": 0.39, "dimensions_of_bonding": 3, "is_polar": false, "nearest_neighbours_Å": {"Pd–Te": 2.65, "Ag–Te": 2.76}, "neighbours": {"Ag": "4 Te (2 at 2.76, 1 at 2.79 and 1 at 2.92 Å) and 1 Ag at 2.91 Å [AgTe₄, with angles of 74 to 121°]", "Pd": "6 Te at 2.65 to 2.83 Å [PdTe₆ octahedron, angles 75 to 101°]", "Te1": "2 Pd at 2.70 and 2.83 Å, 1 Ag at 2.76 Å and 1 Te at 3.01 Å", "Te2": "2 Pd at 2.69 and 2.73 Å and 2 Ag at 2.76 and 2.92 Å", "Te3": "2 Pd at 2.65 and 2.66 Å, 1 Ag at 2.79 Å and 1 Te at 3.01 Å"}, "lowest_mixture_of_other_formulas": [{"formula": "PdTe2", "space_group": "P-3m1", "share_of_atoms": 0.6, "formation_energy_eV_per_atom": -0.349, "structure_is_from": "the Materials Project"}, {"formula": "Ag2Te", "space_group": "P2_1/c", "share_of_atoms": 0.3, "formation_energy_eV_per_atom": -0.081, "structure_is_from": "the Materials Project"}, {"formula": "Te", "share_of_atoms": 0.1}], "energy_above_that_mixture_meV_per_atom": 57}, "structure": {"cell": {"a": 6.716, "b": 6.687, "c": 7.198, "alpha": 110.7, "beta": 98.81, "gamma": 113.88}, "sites": [["Ag", "2i", 0.1055, 0.3446, 0.4591], ["Pd", "2i", 0.3377, 0.8258, 0.1627], ["Te", "2i", 0.1243, 0.3481, 0.0803], ["Te", "2i", 0.2686, 0.0232, 0.5269], ["Te", "2i", 0.471, 0.7347, 0.8279]], "relaxed_in": "r²SCAN+rVV10", "before_relaxation": {"source": "a calculated one from the Alexandria database", "space_group": "P-1", "cell": {"a": 6.74, "b": 6.828, "c": 7.341, "alpha": 109.19, "beta": 100.49, "gamma": 113.97}, "sites": [["Ag", "2i", 0.1128, 0.3481, 0.4671], ["Pd", "2i", 0.3384, 0.8273, 0.1636], ["Te", "2i", 0.1298, 0.3618, 0.094], ["Te", "2i", 0.2651, 0.0167, 0.5161], ["Te", "2i", 0.4745, 0.7408, 0.8365]]}}, "notes_on_the_results": {"notes": ["Through its 4 Te, Ag shares an edge with 1 Ag, and corners with 8 Pd. Through its 6 Te, Pd shares edges with 3 Pd, and corners with 8 Ag.", "No lower state came from starting with parallel spins."], "on_the_method": {"known_error": "On compounds with a large volume per atom in our tests, it missed measured formation enthalpies by 0.06 eV per atom and volumes by 1.7% on average. Its competing phases and elements may have used any of our builds. Put on one zero, their energies agreed within 0.13 meV per atom in nine of ten, but about one magnetic run in fifty ended in another state."}}, "run_times": {"relaxation_and_ground_state": ["The learned potential PET-MAD, first guess at the structure, which DFT may not use (10 atoms): 14 s on 4 vCPUs (AMD EPYC).", "r²SCAN+rVV10 single point, 5 runs (10 atoms): from 10 s (150 k-points, light settings) to 21 s (392 k-points) on 16 vCPUs (AMD EPYC), summing to 70 s.", "r²SCAN+rVV10 relaxation, 2 runs (10 atoms, 7 steps): 26 s (150 k-points) and 57 s (392 k-points) on 16 vCPUs (AMD EPYC).", "r²SCAN+rVV10 single point with band energies (10 atoms, 180 k-points, bands at 502 k-points): 28 s on 16 vCPUs (AMD EPYC).", "r²SCAN+rVV10 single point with density of states (10 atoms, 80 k-points, 640-point k-mesh for the density of states): 17 s on 16 vCPUs (AMD EPYC).", "r²SCAN+rVV10+SOC single point with density of states (10 atoms, 80 k-points, 640-point k-mesh for the density of states): 89 s on 16 vCPUs (AMD EPYC).", "Together these used 77 vCPU-minutes."]}}